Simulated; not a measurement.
{"series": "Reduction of Mo(IV) with 3 × L, at a net charge of 0, to Mo(III), with a proton for each electron", "what_changes": "the ligand L", "about": "These values are gathered from the members' own records, and the series may have further members that aren't given here. A pair of members is compared in the methods that have both. The methods disagree on it if two put it in opposite orders, each by more than any stated margin, and it's otherwise too close to tell if one is within that margin. Signs are counted likewise. A percentage is null where the mean size is within the margin. Agreement between methods doesn't show that they're right.", "quantities": [{"quantity": "standard potential against the hydrogen electrode, in V, with 12 outer waters", "methods_and_checks": ["Single points in def2-TZVPD and SMD water, with any CCSD(T) in a local approximation (DLPNO) and near its basis limit, on B3LYP-D4's structures and vibrations of the lowest forms that a learned potential proposed, at 25 °C. Any CCSD(T) has ωB97M-V's outer waters. All methods share their arrangements, which scatter by about 6 kJ/mol a solute, so small differences between members may be chance. Against 76 potentials that were measured, or follow from measured constants, ωB97M-V's values with 12 outer waters were 0.20 V off on average (34% of their mean size), with a mean error of +0.12. The other methods' average misses were: PBE0-D3(BJ) 0.19, r²SCAN-D4 0.31, CCSD(T) 0.08 (on 12). Between like-charged cases that differ only in the ion or the ligand, the 104 changes were off by 35% of their measured mean size, and 96% of the 83 of 0.2 V or more had the right sign. Within one oxidation state, the 46 changes were off by 14% of their measured mean size, and 100% of the 35 of 0.2 V or more had the right sign. The check of ωB97M-V, whose marks were 0.3 V, 50% and 85%, was passed."], "members": [{"member": "chloride", "note": "[MoCl₃(OH)(H₂O)₂] + H⁺ + e⁻ ⇌ [MoCl₃(H₂O)₃].", "ωB97M-V": 0.53, "PBE0-D3(BJ)": 0.38, "r²SCAN-D4": 0.08}, {"member": "fluoride", "note": "[MoF₃(OH)(H₂O)₂] + H⁺ + e⁻ ⇌ [MoF₃(H₂O)₃].", "ωB97M-V": 0.37, "PBE0-D3(BJ)": 0.3, "r²SCAN-D4": 0.03}], "agreement": {"margin": 0.05, "all methods": {"on_each_member's_sign": {"agree": 1, "disagree": 0, "too_close_to_tell": 1}, "on_each_pair's_order": {"agree": 0, "disagree": 0, "too_close_to_tell": 1}}, "PBE0-D3(BJ) against ωB97M-V": {"on_each_member's_sign": {"agree": 2, "disagree": 0}, "on_each_pair's_order": {"agree": 1, "disagree": 0}, "mean_difference": -0.11, "mean_absolute_difference_as_percent_of_the_mean_size": 24.4, "mean_absolute_difference_in_changes_between_members_as_percent_of_their_mean_size": 50.0}, "r²SCAN-D4 against ωB97M-V": {"on_each_member's_sign": {"agree": 1, "disagree": 0, "too_close_to_tell": 1}, "on_each_pair's_order": {"agree": 0, "disagree": 0, "too_close_to_tell": 1}, "mean_difference": -0.395, "mean_absolute_difference_as_percent_of_the_mean_size": 87.8, "mean_absolute_difference_in_changes_between_members_as_percent_of_their_mean_size": 68.8}}}, {"quantity": "standard potential against the hydrogen electrode, in V, with no outer waters", "methods_and_checks": ["Single points in def2-TZVPD and SMD water, with any CCSD(T) in a local approximation (DLPNO) and near its basis limit, on B3LYP-D4's structures and vibrations of the lowest forms that a learned potential proposed, at 25 °C. Each species' form was chosen by ωB97M-V, allowing for outer waters, and so needn't be its lowest without them, or in another method. Against 76 potentials that were measured, or follow from measured constants, ωB97M-V's values with no outer waters were 0.47 V off on average (83% of their mean size), with a mean error of +0.43. The other methods' average misses were: PBE0-D3(BJ) 0.36, r²SCAN-D4 0.27, LC-ωPBE-D3(BJ) 0.44, CCSD(T) 0.29 (on 12). Between like-charged cases that differ only in the ion or the ligand, the 104 changes were off by 29% of their measured mean size, and 99% of the 83 of 0.2 V or more had the right sign. Within one oxidation state, the 46 changes were off by 18% of their measured mean size, and 100% of the 35 of 0.2 V or more had the right sign. The check of ωB97M-V, whose marks were 0.3 V, 50% and 85%, was missed."], "members": [{"member": "chloride", "note": "[MoCl₃(OH)(H₂O)₂] + H⁺ + e⁻ ⇌ [MoCl₃(H₂O)₃].", "ωB97M-V": 0.56, "PBE0-D3(BJ)": 0.41, "r²SCAN-D4": 0.13, "LC-ωPBE-D3(BJ)": 0.63}, {"member": "fluoride", "note": "[MoF₃(OH)(H₂O)₂] + H⁺ + e⁻ ⇌ [MoF₃(H₂O)₃].", "ωB97M-V": -0.05, "PBE0-D3(BJ)": -0.14, "r²SCAN-D4": -0.44, "LC-ωPBE-D3(BJ)": 0.01}], "agreement": {"margin": 0.05, "all methods": {"on_each_member's_sign": {"agree": 1, "disagree": 0, "too_close_to_tell": 1}, "on_each_pair's_order": {"agree": 1, "disagree": 0}}, "PBE0-D3(BJ) against ωB97M-V": {"on_each_member's_sign": {"agree": 1, "disagree": 0, "too_close_to_tell": 1}, "on_each_pair's_order": {"agree": 1, "disagree": 0}, "mean_difference": -0.12, "mean_absolute_difference_as_percent_of_the_mean_size": 39.3, "mean_absolute_difference_in_changes_between_members_as_percent_of_their_mean_size": 9.8}, "r²SCAN-D4 against ωB97M-V": {"on_each_member's_sign": {"agree": 1, "disagree": 0, "too_close_to_tell": 1}, "on_each_pair's_order": {"agree": 1, "disagree": 0}, "mean_difference": -0.41, "mean_absolute_difference_as_percent_of_the_mean_size": 134.4, "mean_absolute_difference_in_changes_between_members_as_percent_of_their_mean_size": 6.6}, "LC-ωPBE-D3(BJ) against ωB97M-V": {"on_each_member's_sign": {"agree": 1, "disagree": 0, "too_close_to_tell": 1}, "on_each_pair's_order": {"agree": 1, "disagree": 0}, "mean_difference": 0.065, "mean_absolute_difference_as_percent_of_the_mean_size": 21.3, "mean_absolute_difference_in_changes_between_members_as_percent_of_their_mean_size": 1.6}}}]}